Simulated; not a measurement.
{"material": "amorphous La₂Si₂O₇", "defect": "Ba in place of La", "method": "These results are calculated by density functional theory, in the hybrid HSE06 unless a key names another functional. The film is modelled by 6 periodic cells, with no surface, which were chosen from 8 for a low energy, a wide gap and few dangling bonds. First the learned potential PET-MAD-S 1.6 quenched them from the melt at about 70 K/ps, with springs to keep hot anions from pairing. r²SCAN then aged each by keeping whichever of over 100 local disturbances lowered it, and r²SCAN+rVV10 relaxed it to zero stress. Plain r²SCAN then relaxed its atoms once more. Each site is a random La atom of a cell. The film only relaxes about the defect, and isn't melted or annealed with it, so an impurity that was there during growth may be bonded otherwise. Our plane-wave PAW DFT code relaxed each charge at fixed volume and spin, first in r²SCAN (500 eV) from distorted starts and from the neighbouring charges' structures, and then in HSE06 (450 eV) from the best of those, at Γ. Spin–orbit coupling and zero-point motion are left out. Charged cells have Kumagai and Oba's correction, and vertical levels that of Gake et al., both in our own code, with the film's dielectric constants from perturbation theory in r²SCAN, at Γ in one to three of its cells.", "known_error": "In our tests, mostly on vacancies, H and main-group guests in oxides and nitrides, a site's thermodynamic level in HSE06 moved by 0.05 eV in VASP at the same structures (root mean square), by 0.2 in a cell four times as large, and by 0.2 with 60% more starts, which moved a mean of six sites by 0.1. Most hardly moved, and a few by 1 eV or more. Those starts moved HSE06's vertical levels by 0.4 eV, and formation energies in both HSE06 and r²SCAN by 0.2, apart from two sites in Si₃N₄. Where we compared them, HSE06's gaps of such cells lay from about 1.5 eV under measured ones (SiO₂ and AlN) to about 1 over (Nb₂O₅), so whether a level near an edge is in a real film's gap isn't settled.", "check_against_measurements": "In HSE06, eleven vertical levels in amorphous oxides were 0.9 eV from measured absorption, photoemission and detrapping energies (root mean square), which misses our bar of 0.6, though an absorption also has the attraction that these leave out. The error in a change was 1.2 eV, against 2.1 for predicting none. HSE06's thermodynamic levels in two silicate glasses failed against redox potentials in melts: under 80% of pairs were in order, and changes were worse than predicting none. A melt compensates each charge and these cells don't, and the errors follow the defect's charge, by about 1 eV for each unit.", "definitions": "A level is the Fermi level at which two relaxed charges are equal in energy, whatever barrier lies between them. A vertical level keeps the atoms of its first charge, and has no attraction between electron and hole. Each method's edges are its own highest filled and lowest empty levels of the same cell with nothing added. They can be tail states, and they and the film's own traps can lie on the miscoordinated atoms that a fast quench leaves. U is the level at which a charge gains an electron less that at which it loses one. It is given only at sites where every carrier is on or beside the defect, and the spin on the Ba changes in both steps with no bond between anions made or broken, so its mean needn't be the difference of the mean levels. A carrier counts as spread if under about half of it lies in a sphere of 15 atoms' volume. So small a cell can't hold a shallow, hydrogen-like state. A state with no unpaired electron is spin-restricted. Each method has its own state of each charge, which is the lowest that it found, except that one with a spread carrier has to be 0.7 eV lower to count, and one with a carrier trapped elsewhere 0.5 eV. Charges that weren't tried can be lower, as the film itself can trap further carriers. A bond is any contact within 0.45 Å of the covalent radii's sum that no third atom bridges at over 80°. Formation energies have the Fermi level at the method's own valence edge, and exchange atoms with bcc Ba and double hcp La. They leave out what the glass itself gained, where undoing the defect shows a gain. If the Ba held all the change, its formal valence would be the charge plus 3. An atom's spin or share is that in its Voronoi cell.", "charges_tried": ["0", "−1"], "site": "3 of 6", "place_angstrom": [0.6, 5.82, 1.47], "bonds_of_the_La_that_was_there_in_r2scan": "O at 2.19, O at 2.33, O at 2.41, O at 2.53, O at 2.63, O at 2.74 Å", "the_host_cells_atoms_by_number_of_bonds_in_r2scan": {"La": {"6": 5, "7": 5, "8": 8, "9": 2}, "O": {"2": 6, "3": 41, "4": 23}, "Si": {"4": 20}}, "structure_before_relaxing_made_from_the_r2scan_host": {"lattice_angstrom": [[11.81, 0.289, 0.08], [0.31, 12.136, 0.123], [0.08, 0.119, 11.095]], "positions_angstrom": {"La1": [2.9, 0.61, 9.01], "La2": [9.07, 11.28, 7.89], "La3": [2.31, 6.81, 6.13], "La4": [4.66, 9.2, 4.37], "La5": [11.25, 7.56, 8.66], "La6": [6.81, 10.69, 10.8], "La7": [9.57, 10.45, 2.65], "La8": [7.9, 5.48, 3.85], "La9": [0.97, 10.53, 6.26], "La10": [8.56, 6.99, 11.6], "La11": [9.14, 1.71, 4.58], "La12": [5.06, 5.18, 8.79], "La13": [9.19, 1.2, 11.03], "La14": [0.87, 11.96, 1.95], "La15": [0.75, 3.51, 7.18], "La16": [2.43, 9.13, 9.3], "La17": [5.68, 0.38, 2.59], "La18": [8.43, 3.97, 7.58], "La19": [3.41, 3.12, 1.04], "O20": [3.61, 7.03, 4.22], "O21": [7.1, 0.71, 9.63], "O22": [8.94, 7.86, 9.38], "O23": [3.94, 8.6, 0.26], "O24": [1.64, 11.87, 4.22], "O25": [6.65, 7.6, 4.76], "O26": [5.0, 1.09, 6.69], "O27": [6.82, 0.6, 4.6], "O28": [8.92, 9.14, 4.76], "O29": [3.34, 6.92, 8.65], "O30": [2.51, 10.79, 0.04], "O31": [4.67, 9.29, 6.69], "O32": [6.91, 8.97, 8.21], "O33": [2.03, 9.01, 4.79], "O34": [6.86, 9.89, 3.4], "O35": [3.17, 5.23, 2.19], "O36": [11.98, 10.16, 3.12], "O37": [2.94, 4.69, 10.07], "O38": [4.77, 1.83, 10.42], "O39": [10.56, 5.8, 10.9], "O40": [9.24, 3.58, 9.91], "O41": [4.37, 11.6, 4.32], "O42": [10.91, 11.25, 0.69], "O43": [5.34, 5.19, 3.84], "O44": [10.7, 5.78, 3.21], "O45": [1.29, 7.5, 2.7], "O46": [10.44, 9.49, 6.88], "O47": [10.03, 0.85, 8.82], "O48": [5.5, 2.84, 2.14], "O49": [9.65, 4.89, 5.37], "O50": [5.05, 7.22, 2.17], "O51": [1.03, 3.55, 1.19], "O52": [6.73, 11.1, 6.85], "O53": [10.39, 2.67, 6.82], "O54": [5.1, 10.7, 8.98], "O55": [7.32, 4.92, 1.54], "O56": [7.09, 2.51, 0.25], "O57": [8.72, 7.52, 6.82], "O58": [2.34, 10.97, 8.01], "O59": [1.3, 5.56, 8.09], "O60": [6.45, 3.23, 8.85], "O61": [10.83, 12.27, 6.54], "O62": [1.3, 6.91, 10.31], "O63": [0.58, 4.98, 5.29], "O64": [9.18, 10.7, 10.1], "O65": [11.88, 3.7, 9.9], "O66": [11.14, 1.9, 0.81], "O67": [4.91, 10.83, 1.3], "O68": [2.7, 1.45, 5.34], "O69": [0.65, 1.19, 7.76], "O70": [4.4, 5.44, 6.44], "O71": [7.17, 6.17, 8.38], "O72": [11.66, 9.65, 9.78], "O73": [9.96, 8.83, 0.77], "O74": [7.87, 11.76, 1.43], "O75": [10.86, 7.32, 5.41], "O76": [6.65, 8.42, 11.42], "O77": [1.23, 8.38, 7.42], "O78": [2.95, 1.18, 2.58], "O79": [3.14, 2.72, 7.54], "O80": [4.57, 3.16, 5.2], "O81": [2.78, 9.71, 2.43], "O82": [7.78, 1.22, 6.79], "O83": [5.24, 6.3, 10.8], "O84": [10.06, 0.36, 3.17], "O85": [8.05, 2.83, 2.81], "O86": [6.83, 4.41, 5.77], "O87": [8.32, 7.65, 2.77], "O88": [1.84, 1.67, 10.84], "O89": [10.46, 5.19, 8.32], "Si90": [5.71, 10.0, 7.66], "Si91": [2.77, 0.45, 4.03], "Si92": [7.58, 8.55, 3.9], "Si93": [3.86, 2.16, 6.22], "Si94": [6.98, 3.34, 1.68], "Si95": [10.54, 10.11, 10.84], "Si96": [2.23, 5.96, 9.38], "Si97": [3.55, 10.04, 1.01], "Si98": [6.31, 2.08, 9.98], "Si99": [10.89, 1.29, 7.54], "Si100": [7.85, 7.6, 8.21], "Si101": [5.18, 7.51, 0.56], "Si102": [0.5, 2.51, 0.08], "Si103": [10.47, 4.58, 9.84], "Si104": [1.49, 8.96, 3.25], "Si105": [4.2, 6.11, 3.05], "Si106": [10.94, 5.74, 4.8], "Si107": [9.76, 8.39, 5.94], "Si108": [5.27, 4.61, 5.38], "Si109": [6.45, 0.54, 6.17], "Ba110": [0.6, 5.82, 1.47]}}, "gap_in_hse06_ev": 5.94, "gap_in_r2scan_ev": 4.68, "levels": [{"charges": "0/−1", "above_valence_edge_in_hse06_ev": 1.23, "below_conduction_edge_in_hse06_ev": 4.71, "above_valence_edge_in_r2scan_ev": 0.5, "notes_on_hse06": ["Here the spin changes on the atoms beside the Ba, and hardly on the Ba itself."]}], "vertical_levels": [{"from_charge": "0", "to_charge": "−1", "above_valence_edge_in_hse06_ev": 3.32, "below_conduction_edge_in_hse06_ev": 2.62}], "states_in_hse06": [{"charge": "0", "unpaired_electrons": 1, "carriers": "on or beside the defect", "lowest_of_the_charges_tried_at_fermi_levels": "below 1.23 eV", "formation_energy_in_r2scan_ev": 4.03, "bonds_of_the_added_Ba": "O at 2.47, O at 2.58, O at 2.61, O at 2.68, O at 2.76, O at 2.87 Å", "atoms_with_most_spin": [{"atom": "O45", "spin": 0.61, "from_the_added_atom_angstrom": 2.6, "bonds": "Si at 1.65, Ba at 2.58, La at 2.82 Å"}, {"atom": "O20", "spin": 0.34, "from_the_added_atom_angstrom": 4.1, "bonds": "Si at 1.64, La at 2.41, La at 2.54 Å"}], "other_minima": [{"uncorrected_energy_over_this_in_hse06_ev": 0.89, "unpaired_electrons": 1}], "unpaired_electrons_tried_in_either_method": [1], "starts": {"HSE06": 3, "r²SCAN": 9}, "largest_force_ev_per_angstrom": 0.011, "relaxed_positions_of_atoms_that_moved_over_0.15_angstrom": {"La3": [2.16, 6.85, 6.11], "La4": [4.78, 9.24, 4.46], "La9": [1.04, 10.63, 6.39], "La16": [2.3, 9.09, 9.42], "O20": [3.49, 7.08, 4.12], "O26": [5.06, 1.17, 6.57], "O28": [9.05, 8.99, 4.65], "O30": [2.45, 10.72, 0.21], "O32": [6.95, 9.1, 8.29], "O33": [2.22, 9.21, 4.96], "O36": [12.11, 9.95, 3.05], "O39": [10.42, 5.75, 10.87], "O44": [10.42, 5.8, 3.45], "O45": [1.48, 7.37, 3.41], "O49": [9.5, 4.89, 5.59], "O54": [5.17, 10.88, 8.98], "O57": [8.65, 7.65, 6.84], "O63": [0.46, 4.85, 5.36], "O69": [0.64, 1.1, 7.63], "O70": [4.27, 5.57, 6.42], "O75": [10.89, 7.25, 5.68], "O80": [4.4, 3.28, 5.2], "O81": [2.94, 9.51, 2.51], "O86": [6.69, 4.46, 5.87], "O87": [8.22, 7.53, 2.72], "Si104": [1.66, 9.0, 3.45], "Si106": [10.81, 5.69, 5.0], "Ba110": [0.48, 5.86, 1.58]}}, {"charge": "−1", "unpaired_electrons": 0, "lowest_of_the_charges_tried_at_fermi_levels": "above 1.23 eV", "formation_energy_in_r2scan_ev": 4.52, "correction_included_in_hse06_ev": 0.13, "bonds_of_the_added_Ba": "O at 2.50, O at 2.51, O at 2.65, O at 2.73, O at 2.79, O at 2.88 Å", "unpaired_electrons_tried_in_either_method": [0], "starts": {"HSE06": 1, "r²SCAN": 7}, "largest_force_ev_per_angstrom": 0.033, "relaxed_positions_of_atoms_that_moved_over_0.15_angstrom": {"La3": [2.01, 6.85, 5.82], "La9": [1.08, 10.65, 6.35], "O28": [9.06, 8.97, 4.62], "O31": [4.78, 9.42, 6.71], "O32": [6.95, 9.1, 8.32], "O33": [2.18, 9.26, 4.88], "O39": [10.42, 5.74, 10.88], "O44": [10.35, 5.77, 3.44], "O45": [1.11, 7.41, 3.52], "O49": [9.46, 4.81, 5.56], "O54": [5.18, 10.88, 8.99], "O57": [8.57, 7.65, 6.82], "O63": [0.4, 4.79, 5.31], "O70": [4.15, 5.47, 6.4], "O71": [7.15, 6.29, 8.5], "O75": [10.82, 7.17, 5.72], "O81": [2.81, 9.4, 2.43], "O86": [6.66, 4.52, 5.96], "O87": [8.21, 7.55, 2.67], "Si104": [1.5, 8.95, 3.42], "Si106": [10.75, 5.63, 4.98], "Si108": [5.14, 4.67, 5.43], "Ba110": [0.47, 5.94, 1.61]}}]}